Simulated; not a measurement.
{"formula": "Rb5As2Br2", "space_group": "Cmce", "property": "relaxed structure and formation energy", "method": {"name": "r²SCAN+rVV10", "program": "dft", "known_error": "On compounds with a large volume per atom in our tests, it missed measured formation enthalpies by 0.06 eV per atom and volumes by 1.7% on average. Its competing phases and elements may have used any of our builds. Put on one zero, their energies agreed within 0.13 meV per atom in nine of ten, but about one magnetic run in fifty ended in another state."}, "notes": ["A learned potential took the relaxation's first steps, and DFT finished it. No distortion of lower symmetry was looked for, except any that an order of spins or orbitals brings, so the crystal may be unstable against one.", "The hull is built from a list of measured and predicted phases of these elements, in the same method. Most of those were relaxed by a learned potential and then loosely by DFT, which in a few left the potential's cell as it was.", "A label such as Rb1 counts that element's sites, in the structure's order.", "The formation energy is relative to bcc Rb, grey As and solid Br₂.", "Our list of phases has no other structure of this formula, so none was compared.", "r²SCAN+rVV10 can choose the wrong magnetic order, or give one to a crystal that really has none."], "caution": "Some of these results are doubtful; see the notes after them.", "structure": {"cell": {"a": 17.799, "b": 8.672, "c": 8.692}, "sites": [["Rb", "4a", 0, 0, 0], ["Rb", "16g", 0.1398, 0.1748, 0.3266], ["As", "8f", 0, 0.0983, 0.5984], ["Br", "8d", 0.2057, 0, 0]], "relaxed_in": "r²SCAN+rVV10", "before_relaxation": {"source": "a calculated one from the Alexandria database", "space_group": "Cmce", "cell": {"a": 18.138, "b": 8.897, "c": 8.916}, "sites": [["Rb", "4a", 0, 0, 0], ["Rb", "16g", 0.1372, 0.175, 0.3267], ["As", "8f", 0, 0.0974, 0.5976], ["Br", "8d", 0.2046, 0, 0]]}}, "values": {"formation_energy_eV_per_atom": -1.167, "energy_above_hull_meV_per_atom": 10, "cohesive_energy_eV_per_atom": 2.64, "band_gap_eV": 0.17, "gap_is_direct": false, "least_direct_gap_eV": 0.23, "density_g_per_cm3": 3.65, "volume_Å3_per_atom": 37.27, "magnetic_order": "antiferromagnetic", "kind_of_order_is_decided_in_this_method": true, "net_moment_μB_per_formula_unit": 0.0, "dimensions_of_bonding": 3, "is_polar": false, "nearest_neighbours_Å": {"As–As": 2.41, "Rb–Br": 3.41, "Rb–As": 3.49}, "neighbours": {"Rb1": "4 As at 3.59 Å and 2 Br at 3.66 Å [RbAs₄Br₂ octahedron]", "Rb2": "3 Br (1 at 3.41, 1 at 3.42 and 1 at 3.48 Å) and 3 As (1 at 3.49, 1 at 3.50 and 1 at 3.74 Å)", "As": "1 As at 2.41 Å and 8 Rb at 3.49 to 3.74 Å", "Br": "7 Rb at 3.41 to 3.66 Å"}, "lowest_mixture_of_other_formulas": [{"formula": "RbBr", "space_group": "Pm-3m", "share_of_atoms": 0.444, "formation_energy_eV_per_atom": -1.985, "structure_is_from": "the Materials Project"}, {"formula": "Rb5As4", "space_group": "C2/m", "share_of_atoms": 0.429, "formation_energy_eV_per_atom": -0.565, "structure_is_by_analogy": true}, {"formula": "Rb3As", "space_group": "P6_3/mmc", "share_of_atoms": 0.127, "formation_energy_eV_per_atom": -0.417, "structure_is_from": "the Materials Project"}], "energy_above_that_mixture_meV_per_atom": 10}, "notes_on_the_results": {"notes": ["The RbBr in the mixture lies 3 meV per atom below its usual form, which is in space group Fm-3m (COD 9009737).", "The relaxed crystal is itself among the listed phases, one from Alexandria.", "The band gap is indirect, from the zone-boundary point k = (0.5, 0.5, 0.5) to the zone-boundary point k = (1, 0, 0). The least direct gap lies at Γ. Here k is in the reciprocal axes of the conventional cell.", "In r²SCAN+rVV10, a gap as narrow as this crystal's is often half the real one, or less."]}, "run_times": {"relaxation_and_ground_state": ["The learned potential PET-MAD, first guess at the structure, which DFT may not use (18 atoms): 7 s on 4 vCPUs (AMD EPYC).", "r²SCAN+rVV10 single point, 13 runs: from 5 s (18 atoms, 48 k-points, light settings) to 57 s (36 atoms, 24 k-points, spin-polarised, light settings) on 16 vCPUs, summing to 5.5 min.", "r²SCAN+rVV10 relaxation, 4 runs (18 atoms, spin-polarised): from 34 s (36 k-points, 6 steps) to 46 s (72 k-points, 6 steps) on 16 vCPUs (Intel Xeon), summing to 2.6 min.", "r²SCAN+rVV10 single point with band energies, 2 runs (18 atoms, 72 k-points, spin-polarised): 15 s (bands at 34 k-points) and 49 s (bands at 85 k-points) on 16 vCPUs.", "Together these used 2.4 vCPU-hours."]}}